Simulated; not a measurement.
{"formula": "Cs3Pr2TbTe6", "space_group": "C2/m", "property": "band gap", "method": {"name": "HSE06, without phonons or spin–orbit coupling, but for the values that name the coupling", "program": "our DFT code", "known_error": "In our tests on six semiconductors with 4f electrons in the core, HSE06's gap was narrower than the measured one, mostly an edge of absorption, by 0.35 eV on average and by up to 0.6."}, "notes": ["HSE06's band edges were sought on its k-mesh, at points where the ground state's bands lie at or near their edges, and where its own levels pointed to a narrower gap. So a place that symmetry doesn't fix is usually taken from those bands, and is only rough.", "Real 4f levels can lie within the gap, and absorb light below it.", "Coordinates of k are in the reciprocal axes of the conventional cell.", "The remaining notes are on the crystal's structure and ground state.", "Pr and Tb are calculated as trivalent, with their 4f electrons held in the core, so those moments and levels are left out. Their PAW files are pslibrary's, regenerated with an added f projector that was set by agreement with VASP.", "The ground state's values with spin–orbit coupling are our DFT code's without it, plus the changes that VASP finds in r²SCAN, since our DFT code can't add it with our PAW files that hold 4f electrons in the core."], "caution": "The crystal's structure or ground state is in some doubt; see the notes after the results.", "values": {"band_gap_eV": 1.89, "gap_type": "indirect", "valence_top_at": "Γ", "conduction_bottom_at": "zone-boundary point k = (0, 1, 0)", "least_direct_gap_eV": 2.43, "least_direct_gap_at": "near k = (0.51, 0.33, −0.45)", "band_gap_with_spin_orbit_eV": 1.6, "least_direct_gap_with_spin_orbit_eV": 2.31}, "structure": {"cell": {"a": 7.98, "b": 13.823, "c": 9.267, "beta": 106.69}, "sites": [["Cs", "2a", 0, 0, 0], ["Cs", "4g", 0, 0.3302, 0], ["Pr", "4h", 0, 0.1663, 0.5], ["Tb", "2d", 0, 0.5, 0.5], ["Te", "4i", 0.2411, 0, 0.6973], ["Te", "8j", 0.2276, 0.3376, 0.6958]], "relaxed_in": "r²SCAN+rVV10", "starting_structure": "a calculated one from the Alexandria database"}, "ground_state": {"method": "r²SCAN+rVV10", "program": "our DFT code", "energy_above_hull_meV_per_atom": 3, "band_gap_eV": 1.51, "band_gap_with_spin_orbit_eV": 1.22, "magnetic_order_without_4f_moments": "none"}, "notes_on_the_results": {"notes": ["The gap with spin–orbit coupling is HSE06's, less the 0.29 eV that the coupling takes from the gap in VASP's r²SCAN on this structure. That is only an estimate, and may be too wide, since VASP's band edges weren't searched for. The least direct gap with it is estimated in the same way. The coupling can't be added in our DFT code, since our PAW files with 4f electrons in the core are only scalar-relativistic.", "The remaining notes are on the crystal's structure and ground state.", "The ground state's band edges weren't searched for again with spin–orbit coupling, so its gap with that may be too wide."]}, "run_times": {"this_property": ["Our DFT code, HSE06 single point with band energies (12 atoms, 3×3×3 k-mesh, bands at 8 k-points): 9.3 min on 16 vCPUs (Intel Xeon)."]}}